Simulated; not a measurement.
{"formula": "Ta5Nb6Rh", "space_group": "Cmmm", "property": "optical response and colour of a metal", "method": {"name": "r²SCAN", "program": "our DFT code", "known_error": "In our tests on 21 metals, its reflectance near 633 nm missed the measured one by 4 percentage points in the median, but by 19 to 28 in copper, TiN and AuAl₂, and in an earlier test by 38 in VN."}, "notes": ["The spectrum is that of independent particles, without local fields or spin–orbit coupling. The free electrons' damping isn't calculated, but taken as 0.1 eV. The transitions between bands are smeared by 0.1 eV, and their lifetimes, which would smooth peaks and dips, are left out.", "A reflectance is a flat surface's at normal incidence, and the colour is that of its mirror reflection in daylight. They and ε are means over polarisations. The film is free-standing and has that mean ε, and the sunlight is AM1.5G. The sphere is far smaller than the wavelength, and a value for a range is a mean over photon energy.", "The lowest plasmon is taken as the first energy at which ε₁ rises through zero with an ε₂ under 2, or under 5 if that zero is sharp. The strongest peak of energy loss can lie far higher. Over 8 eV ε₁ often grazes zero, so the plasmon can be many eV wide, and another zero could have counted. Its energy hasn't been tested against measurement."], "values": {"unscreened_plasma_energy_of_free_electrons_eV": 5.62, "least_unscreened_plasma_energy_over_polarisations_eV": 4.71, "polarisation_of_plasmon_and_onset": "along c", "lowest_plasmon_eV": 13.9, "interband_onset_eV": null, "reflectance_percent": {"450 nm": 56, "550 nm": 61, "633 nm": 64, "650 nm": 65}, "permittivity_at_633_nm": {"ε1": -8.8, "ε2": 25}, "interband_ε2": {"0.5 eV": 107, "0.75 eV": 57, "1 eV": 49, "1.25 eV": 41, "1.5 eV": 31, "2 eV": 24, "3 eV": 16, "5 eV": 18}, "plasmonic_quality_−ε1/ε2_at_633_nm": 0.36, "colour_CIELAB": {"L*": 83, "a*": 1, "b*": 5, "C*": 5}, "sunlight_absorbed_by_an_opaque_piece_percent": 31, "daylight_through_a_10_nm_film_percent": 19, "width_of_hyperbolic_range_eV": 0.0, "absorption_of_a_small_sphere_in_water_um2_per_um3": {"400 to 700 nm": 14, "700 to 1350 nm": 3.3}, "mean_interband_ε2_from_800_to_2500_nm": 52}, "structure": {"cell": {"a": 4.642, "b": 13.817, "c": 6.582}, "sites": [["Ta", "2a", 0, 0, 0], ["Ta", "4i", 0, 0.3345, 0], ["Ta", "4j", 0, 0.332, 0.5], ["Nb", "4l", 0, 0.5, 0.252], ["Nb", "8n", 0, 0.1655, 0.2518], ["Rh", "2d", 0, 0, 0.5]], "relaxed_in": "r²SCAN", "starting_structure": "a calculated one from the Alexandria database"}, "ground_state": {"method": "r²SCAN", "program": "our DFT code", "energy_above_hull_meV_per_atom": 45, "magnetic_order": "none"}, "repeats": [{"of": "a metal's optical spectrum", "report": ["Where the record gives no value, any figure that this repeat has for it isn't a value either.", "Optical spectrum by independent particles, in VASP with r²SCAN, on the structure that r²SCAN relaxed in our DFT code, without local fields or spin–orbit coupling. It takes from our DFT code what the highest bands add to ε₁. The free electrons' damping isn't calculated, but taken as 0.1 eV. VASP smears the transitions by 0.25 eV, against 0.1 in our DFT code, so more of the lowest ones' absorption can show at 0.5 eV.", "The free electrons' plasma energy is 5.46 eV (5.2 along a, 4.4 along b and 6.6 along c). The plasmon is given for light polarised along c, where the crystal conducts best. That polarisation's ε₁ first rises through zero at 4.11 eV, but with an ε₂ of 14 that is too damped to count as a plasmon. The lowest zero that is sharp, or has little loss, is the plasmon at 13.89 eV.", "The transitions between bands give a mean ε₂ of 148 at 0.5 eV, 50 at 1 eV, 23 at 2 eV, 16 at 3 eV and 17 at 5 eV. Up to 8 eV, it has a peak of 17 at 4.9 eV. For light polarised along c, their ε₂ is already over 1 at 0.3 eV, the lowest energy that is looked at, so no onset is given. A clear window, in which it stays under 1 just above the plasmon, is looked for only where the plasmon lies under 5 eV.", "At 633 nm (1.96 eV) the mean ε is −9.3 + 24i, so that −ε₁/ε₂ is 0.39, and a flat surface reflects 65%, as a mean over polarisations. By axis it reflects 64% along a, 66% along b and 63% along c, a contrast of 3 points.", "It reflects 55% at 450 nm, 61% at 550 nm and 65% at 650 nm. In daylight that is a lightness L* of 83, with a* = 1 (red is positive and green negative) and b* = 5 (yellow is positive and blue negative), for a chroma of 5.", "An opaque piece absorbs 31% of sunlight (AM1.5G), and a free film 10 nm thick, with its ε averaged over directions, would pass 20% of daylight.", "A sphere of it in water, far smaller than the wavelength, has a cross-section for absorption, in μm² for each μm³, of 14 from 400 to 700 nm and 3.3 from 700 to 1350 nm, as means over photon energy. It has no strong, clear peak between 0.5 and 5 eV, but rises to 31 by 5 eV. The sphere's plasmon needs ε₁ near −3.5 and a small ε₂.", "From 800 to 2500 nm the transitions between bands give a mean ε₂ of 59. Within that range their ε₂ is 148 at 0.5 eV, 69 at 0.75 eV, 50 at 1 eV, 41 at 1.25 eV and 32 at 1.5 eV.", "From 3.68 eV to 4.18 eV, ε₁ is negative for one polarisation and positive for another, and that is the widest of several such stretches. But to count as hyperbolic it has to be larger in size than ε₂ in both, and no such range is 0.05 eV wide. Within that stretch it comes nearest at 4.05 eV, where ε is 0.55 + 14i along a, −0.55 + 14i along b and −0.14 + 14i along c.", "These values are from the mean of the spectra on several k-meshes, whose plasma energies are 5.4, 5.4 and 5.6 eV."]}], "notes_on_the_results": {"notes": ["The free electrons' plasma energy is 5.62 eV (5.1 along a, 4.7 along b and 6.8 along c). The plasmon is given for light polarised along c, where the crystal conducts best. That polarisation's ε₁ first rises through zero at 4.19 eV, but with an ε₂ of 13 that is too damped to count as a plasmon. The lowest zero that is sharp, or has little loss, is the plasmon at 13.90 eV.", "Up to 8 eV, the mean ε₂ of the transitions between bands has a local peak of 18 at 4.8 eV. For light polarised along c, the ε₂ of the transitions between bands is already over 1 at 0.3 eV, the lowest energy that is looked at, so no onset is given. A clear window, in which it stays under 1 just above the plasmon, is looked for only where the plasmon lies under 5 eV.", "At 633 nm, depending on the polarisation, it reflects 64% along a, 66% along b and 63% along c, a contrast of 4 points by the unrounded values.", "The absorption of a small sphere of it in water has no strong, clear peak between 0.5 and 5 eV, but rises to 31 μm² per μm³ by 5 eV. The sphere's plasmon needs ε₁ near −3.5 and a small ε₂.", "From 3.65 eV to 3.92 eV, ε₁ is negative for one polarisation and positive for another, and that is the widest of several such stretches. But to count as hyperbolic it has to be larger in size than ε₂ in both, and no such range is 0.05 eV wide. Within that stretch it comes nearest at 3.76 eV, where ε is 0.35 + 14i along a, −0.88 + 14i along b and −1.4 + 14i along c."]}, "run_times": {"this_property": ["Our DFT code, r²SCAN single point with independent-particle optics (12 atoms, 320 k-points, 80-point k-mesh for the optics, 207 bands, k·p interpolation between the k-points): 86 s on 4 vCPUs (AMD EPYC)."]}}